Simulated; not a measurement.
{"formula": "YIrH3", "space_group": "Cmcm", "property": "plasma frequency and Fermi velocity", "method": {"name": "r²SCAN", "program": "The DFT code and BoltzTraP2 26.3.1", "known_error": "In our tests on 28 metals, its plasma frequencies missed the measured ones by 13% in the median and were mostly too high, most of all in the magnets Fe and FeSn, at 1.7 and 2.6 times the measured."}, "notes": ["BoltzTraP2 interpolated the bands from 847 irreducible k-points. The sums over the Fermi surface are at 300 K, without spin–orbit coupling. The plasma frequency is Drude's, unscreened. All electrons are taken to have one mean free path λ, which isn't calculated. Correlations that make electrons heavier are left out."], "caution": "Some of these results are doubtful; see the notes after them.", "structure": {"cell": {"a": 3.84, "b": 11.342, "c": 4.647}, "sites": [["Y", "4c", 0, 0.1254, 0.25], ["Ir", "4c", 0, 0.4168, 0.25], ["H", "4c", 0, 0.9159, 0.25], ["H", "8f", 0, 0.3129, 0.5011]], "relaxed_in": "r²SCAN", "starting_structure": "a calculated one from the Alexandria database"}, "values": {"plasma_frequency_eV": 4.38, "rms_fermi_velocity_1e5_m_per_s": 9.72, "resistivity_times_mean_free_path_1e-16_ohm_m2": 25.2, "lowest_plasma_frequency_eV": 0.72, "highest_plasma_frequency_eV": 7.51, "resistivity_times_mean_free_path_along_best_axis_1e-16_ohm_m2": 8.61, "resistivity_times_mean_free_path_along_worst_axis_1e-16_ohm_m2": 917}, "ground_state": {"method": "r²SCAN", "program": "dft", "energy_above_hull_meV_per_atom": 0, "magnetic_order": "none"}, "notes_on_the_results": {"notes": ["The plasma frequency is 7.51 eV along a, 0.90 along b and 0.72 along c, with a root mean square of 4.38. On their own k-mesh, these sums have 0.079 states per eV and atom at the Fermi level.", "The resistivity times λ is 8.61 × 10⁻¹⁶ Ω m² along a, 547 along b and 917 along c, with a harmonic mean of 25.2.", "Its free electrons move almost only along one direction. Such a metal often opens a gap by a Peierls distortion, which needs a larger cell or less symmetry than the relaxation allows."]}, "run_times": {"this_property": ["r²SCAN single point with band energies (10 atoms, 480 k-points, bands at 132 k-points): 7 s on 4 vCPUs (AMD EPYC).", "r²SCAN single point with band energies, 4 runs (10 atoms, 480 k-points): from 5 s to 10 s (both of those: bands at 320 k-points) on 16 vCPUs, summing to 27 s.", "BoltzTraP2, band interpolation and Boltzmann transport, 3 runs (10 atoms, 2 bands): from 2 s (132 irreducible k-points) to 4 s (847 irreducible k-points) on 4 vCPUs (AMD EPYC), summing to 8 s.", "Together these used 8.2 vCPU-minutes."]}}